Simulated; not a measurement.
{"formula": "Mg3CdTe4", "space_group": "P-43m", "property": "a dopant's or impurity's charge states, levels and formation energy", "of": {"defect": "Pd on Mg's site"}, "series": ["Guests on Mg's site in Mg3CdTe4 (P-43m)", "Pd on Mg's site in different crystals"], "results": {"r²SCAN+rVV10": {"method": {"name": "r²SCAN+rVV10 supercell at one k-point, searched from several starting structures in PBEsol, corrected for its size, and set against HSE06's band edges, with the energies of the states that are stable or nearly so from a larger supercell of 96 atoms", "program": "VASP 6.6.1 for the supercells and the alignment of the band edges, and our DFT code for the host's permittivities, gap in HSE06 and competing phases, with our own scripts for the search, the relaxations and the size correction", "known_error": "As it's run here, against 33 measured levels of 4d and 5d metals on a site (21 in Si or Ge), this method was 0.18 eV off on average, or 14% of the gap (35% at worst), and mostly too high, where guessing mid-gap is 26% off. Any that it didn't find in the gap (5) count as at its edge. That passed our mark. The tests of the method as it's run here weren't blind: the calculation, and our rules for which values count, were refined after results on those cases had been seen, though nothing was fitted to them. Formation energies were checked only for 8 interstitial 3d metals in Si, and were 0.43 eV (16%) from measured ones on average, and mostly too low.", "formation_energies": "They are VASP's, all raised by 0.01 eV, which is our DFT code's difference from it on single points at a charge of 0, each with its own elements. That is because VASP's PAW files here are lighter."}, "values": {"host_band_gap_in_HSE06_eV": 2.75, "stable_charges": [1, 0, -1, -2], "transition_levels": [{"charges": "+1/0", "above_valence_band_eV": 0.59, "below_conduction_band_eV": 2.16}, {"charges": "0/-1", "above_valence_band_eV": 1.44, "below_conduction_band_eV": 1.32}, {"charges": "-1/-2", "above_valence_band_eV": 2.38, "below_conduction_band_eV": 0.37}], "formation_energy_with_fermi_level_at_valence_band_top_eV": {"+3": 1.87, "+2": 1.34, "+1": 1.23, "0": 1.83, "-1": 3.26, "-2": 5.65}, "formation_energy_with_fermi_level_in_mid_gap_eV": 1.83, "growth_for_these_energies": {"favours_the_defect": "most", "chemical_potentials_from_elements_at_0_K_eV": {"Pd": -0.45, "Mg": -1.76}, "in_equilibrium_with": ["solid PdTe₂ from the Materials Project", "solid Pd₃Te₂ from OQMD", "solid MgTe from the Materials Project"]}, "unpaired_electrons": {"+1": null, "0": null, "-1": 1, "-2": 0}, "capture_of_a_carrier": {"charge_before": -1, "captures": "hole", "zero_phonon_line_eV": 1.44, "relaxation_energy_eV": 0.24, "mean_phonon_energy_meV": 18, "huang_rhys_factor": 13.2, "classical_barrier_to_nonradiative_capture_eV": 1.47, "emission_peak_if_radiative_eV": 1.19, "emission_width_at_300_K_eV": 0.27}}, "bader_charges": {"method": "Bader's partition of r²SCAN+rVV10's density in our DFT code, on VASP's structures and spins, in units of e. They are usually much smaller than formal charges.", "by_the_cell's_charge": {"+1": {"guest": 0.05, "atom_that_it_replaces": 1.6, "nearest_neighbours": [{"element": "Te", "count": 4, "mean_charge": -0.84, "in_the_perfect_crystal": -1.36}]}, "0": {"guest": 0.03, "atom_that_it_replaces": 1.6, "nearest_neighbours": [{"element": "Te", "count": 4, "mean_charge": -0.96, "in_the_perfect_crystal": -1.36}]}, "−1": {"guest": -0.08, "atom_that_it_replaces": 1.6, "nearest_neighbours": [{"element": "Te", "count": 4, "mean_charge": -1.06, "in_the_perfect_crystal": -1.36}]}, "−2": {"guest": -0.3, "atom_that_it_replaces": 1.6, "nearest_neighbours": [{"element": "Te", "count": 4, "mean_charge": -1.12, "in_the_perfect_crystal": -1.36}]}}}, "second_code": {"method": "Our DFT code repeated the stable states in r²SCAN+rVV10 as single points on VASP's structures and spins, with its own PAW files and its own energies of the elements. It then searched each for a lower electronic state, with the spin free and the atoms held. The structures, the band edges, any change in a larger supercell and any hydrogen-like estimate are taken from the first calculation, so those aren't checked.", "levels_above_valence_band": {"(+1/0)": {"VASP_eV": 0.59, "dft_eV": 0.59, "difference_as_percent_of_the_gap": -0.1}, "(0/−1)": {"VASP_eV": 1.44, "dft_eV": 1.43, "difference_as_percent_of_the_gap": -0.1}, "(−1/−2)": {"VASP_eV": 2.38, "dft_eV": 2.39, "difference_as_percent_of_the_gap": 0.3}}, "formation_energy_from_the_elements_in_mid_gap": {"VASP_eV": 3.13, "dft_eV": 3.13, "difference_as_percent": 0.2}, "search_by_charge": {"+1": "It found no state more than 0.05 eV lower.", "0": "It found no state more than 0.05 eV lower.", "−1": "It found no state more than 0.05 eV lower.", "−2": "It found no state more than 0.05 eV lower."}}, "g0w0": {"method": "Our DFT code ran G₀W₀ from r²SCAN, without spin–orbit coupling, on the host's own cell, with a k-mesh of 3×3×3, and on the defect's closed shells, with the supercell's 48 sites and one k-point. A closed shell's quasiparticle gives the level with the atoms held, and our own code corrects that for the cell's size, taking its charge as a point. VASP's energy of the relaxation that follows is added where an electron leaves, and subtracted where one arrives. A level that takes several electrons at once is the mean of its steps. These levels weren't converged in the cell's size or checked against measurements, and a d or f level can depend strongly on the functional from which G₀W₀ starts.", "host's_gap_eV": 3.29, "levels": {"(−1/−2)": {"r²SCAN+rVV10's_level_as_percent_of_HSE06's_gap": 87, "G₀W₀'s_level_above_its_valence_band_eV": 2.85, "as_percent_of_its_gap": 87, "steps": [{"from_charge": -2, "to_charge": -1, "G₀W₀'s_level_with_the_atoms_held_eV": 2.64, "r²SCAN+rVV10's_relaxation_energy_eV": 0.23, "change_in_a_larger_supercell_eV": -0.02}]}}}}, "HSE06": {"method": {"name": "HSE06 supercell at one k-point, with the atoms relaxed from where r²SCAN+rVV10 left them after a search in PBEsol, and corrected for its size, with r²SCAN+rVV10's changes of energy in a larger supercell of 96 atoms", "program": "Our DFT code, after the semilocal runs in VASP 6.6.1, with our own scripts for the search, the relaxations and the size correction", "known_error": "As it's run here, against 33 measured levels of 4d and 5d metals on a site (21 in Si or Ge), this method was 0.12 eV off on average, or 10% of the gap (32% at worst), and mostly too high, where guessing mid-gap is 26% off. Any that it didn't find in the gap (6) count as at its edge. That passed our mark. The tests of the method as it's run here weren't blind: the calculation, and our rules for which values count, were refined after results on those cases had been seen, though nothing was fitted to them."}, "values": {"host_band_gap_eV": 2.75, "stable_charges": [1, 0, -1, -2], "transition_levels": [{"charges": "+1/0", "above_valence_band_eV": 0.4, "below_conduction_band_eV": 2.35}, {"charges": "0/-1", "above_valence_band_eV": 1.25, "below_conduction_band_eV": 1.5}, {"charges": "-1/-2", "above_valence_band_eV": 2.41, "below_conduction_band_eV": 0.35}], "capture_of_a_carrier": {"charge_before": 0, "captures": "electron", "zero_phonon_line_eV": 1.5, "relaxation_energy_eV": 0.23, "mean_phonon_energy_meV": 22, "huang_rhys_factor": 10.5, "classical_barrier_to_nonradiative_capture_eV": 1.75, "emission_peak_if_radiative_eV": 1.27, "emission_width_at_300_K_eV": 0.26}}}, "DD-RSH-CAM": {"method": {"name": "DD-RSH-CAM supercell at one k-point, with the atoms relaxed from where r²SCAN+rVV10 left them after a search in PBEsol, and corrected for its size, with r²SCAN+rVV10's changes of energy in a larger supercell of 96 atoms", "program": "Our DFT code, after the semilocal runs in VASP 6.6.1, with our own scripts for the search, the relaxations and the size correction", "known_error": "As it's run here, against 31 measured levels of 4d and 5d metals on a site (21 in Si or Ge), this method was 0.17 eV off on average, or 13% of the gap (32% at worst), and mostly too high, where guessing mid-gap is 25% off. Any that it didn't find in the gap (6) count as at its edge. That passed our mark. It gave no value for 2 more. The tests of the method as it's run here weren't blind: the calculation, and our rules for which values count, were refined after results on those cases had been seen, though nothing was fitted to them."}, "values": {"host_band_gap_eV": 3.35, "stable_charges": [1, 0, -1, -2], "transition_levels": [{"charges": "+1/0", "above_valence_band_eV": 0.5, "below_conduction_band_eV": 2.85}, {"charges": "0/-1", "above_valence_band_eV": 1.4, "below_conduction_band_eV": 1.96}, {"charges": "-1/-2", "above_valence_band_eV": 2.98, "below_conduction_band_eV": 0.37}], "capture_of_a_carrier": {"charge_before": 0, "captures": "electron", "zero_phonon_line_eV": 1.96, "relaxation_energy_eV": 0.26, "mean_phonon_energy_meV": 22, "huang_rhys_factor": 11.8, "classical_barrier_to_nonradiative_capture_eV": 2.72, "emission_peak_if_radiative_eV": 1.69, "emission_width_at_300_K_eV": 0.28}}}}, "agreement": "The functionals r²SCAN+rVV10, HSE06 and DD-RSH-CAM agree that this defect can turn positive (a donor level) or negative (an acceptor level), and that it is stable at a charge of +1, 0, −1 and −2. A level counts here however deep it is, and needn't dope the crystal. Of the levels that can be compared, (0/−1) differs most: r²SCAN+rVV10, HSE06 and DD-RSH-CAM put it 52%, 45% and 42% of the way up their gaps, and differ by 10% of the gap. These results aren't independent: the hybrids start from r²SCAN+rVV10's structures and spins, or from each other's, and try no other charge, and r²SCAN+rVV10 takes HSE06's band edges.", "formation_energy_from_the_elements_in_mid_gap": {"about": "The guest comes from its element at 0 K, and any atom that it replaces returns to its own, so no compound limits their chemical potentials. The Fermi level is in the middle of HSE06's gap, and each method has its own lowest charge there. The elements have r²SCAN's structures and magnetic orders in each method, but for weak moments and moves worth under 0.05 eV, and any change that r²SCAN found in a larger supercell is added in each. Unless it's noted otherwise, the r²SCAN and rev-vdW-DF2 values are VASP's, shifted by our DFT code's difference from it on single points in r²SCAN. The HSE06 value comes from the same code and supercells as its levels, with no dispersion forces. The rev-vdW-DF2 value comes from single points in VASP on r²SCAN's structures and spins, at each charge within 0.5 eV of the lowest in r²SCAN. HSE06's and rev-vdW-DF2's formation energies haven't been checked against measurements. The charge in mid-gap is 0 in r²SCAN+rVV10, −1 in HSE06, 0 in rev-vdW-DF2. HSE06's value rests on elemental Pd, and a hybrid is poorly suited to a metal with partly filled d bands.", "r²SCAN+rVV10": {"program": "VASP, shifted towards our DFT code", "charge": 0, "energy_eV": 3.13}, "HSE06": {"program": "our DFT code", "charge": -1, "energy_eV": 2.54, "by_charge_with_fermi_level_at_valence_band_top_eV": {"+1": 2.27, "0": 2.67, "−1": 3.92, "−2": 6.33}}, "rev-vdW-DF2": {"program": "VASP, shifted towards our DFT code", "charge": 0, "energy_eV": 2.92}, "agreement": {"on_the_sign": "they agree", "spread_eV": 0.59, "spread_as_percent_of_the_mean_size": 21}}, "explaining_quantities": {"about": "These are for the first supercell, and the charges that came out stable, except those whose energy is only an estimate. Each functional relaxes from the last one's structure, and stops once it's predicted to gain under 8 meV more (16 in r²SCAN, after its first step), so distances may be a few hundredths of an Å off its own minimum, or still the last one's. One k-point can split bonds that should be equal, by as much as 6% for a soft centre in a narrow gap, and so a splitting of that size doesn't show a real distortion. A guest's move off its site may be false too. Orbitals are Kohn–Sham ones at the supercell's one k-point, which misses the band edges, and count from that functional's own valence-band top with no correction for the cell's charge, so they aren't transition levels. The nearest atoms needn't all be bonded.", "host_band_edges_on_r²SCAN+rVV10's_structure_with_the_mean_potentials_aligned": {"r²SCAN+rVV10": {"valence_band_top_eV": 0.0, "conduction_band_bottom_eV": 2.4}, "HSE06": {"valence_band_top_eV": -0.29, "conduction_band_bottom_eV": 2.46}}, "host_static_permittivity_in_r²SCAN_principal_values": [7.9, 7.9, 7.9], "r²SCAN+rVV10": {"moments_and_shares": "within VASP's atomic spheres", "nearest_atoms_of_the_replaced_atom_Å": {"Te": [2.79, 2.78, 2.79, 2.79]}, "by_charge": {"+1": {"is_settled": false, "nearest_atoms_Å": {"Te": [2.67, 2.67, 2.67, 2.67]}, "guest_off_its_site_Å": 0.01, "largest_move_of_a_host_atom_Å": 0.13, "the_cell's_moment_μB": 3, "moment_on_the_guest_μB": 0.92, "highest_filled_orbital": {"eV": -0.07, "percent_on_the_guest": 29}, "lowest_empty_orbital": {"eV": 0.44, "percent_on_the_guest": 49}}, "0": {"is_settled": false, "nearest_atoms_Å": {"Te": [2.68, 2.68, 2.7, 2.7]}, "guest_off_its_site_Å": 0.16, "largest_move_of_a_host_atom_Å": 0.2, "the_cell's_moment_μB": 2, "moment_on_the_guest_μB": 0.79, "highest_filled_orbital": {"eV": 0.4, "percent_on_the_guest": 51}, "lowest_empty_orbital": {"eV": 0.92, "percent_on_the_guest": 58}}, "-1": {"nearest_atoms_Å": {"Te": [2.69, 2.7, 2.7, 2.7]}, "guest_off_its_site_Å": 0.0, "largest_move_of_a_host_atom_Å": 0.17, "the_cell's_moment_μB": 1, "moment_on_the_guest_μB": 0.51, "highest_filled_orbital": {"eV": 1.05, "percent_on_the_guest": 65}, "lowest_empty_orbital": {"eV": 1.53, "percent_on_the_guest": 67}}, "-2": {"nearest_atoms_Å": {"Te": [2.67, 2.67, 2.68, 2.68]}, "guest_off_its_site_Å": 0.02, "largest_move_of_a_host_atom_Å": 0.14, "the_cell's_moment_μB": 0, "highest_filled_orbital": {"eV": 1.74, "percent_on_the_guest": 74}, "lowest_empty_orbital": {"eV": 3.29, "percent_on_the_guest": 2}}}}, "HSE06": {"moments_and_shares": "Hirshfeld's and Voronoi's, in our DFT code", "nearest_atoms_of_the_replaced_atom_Å": {"Te": [2.79, 2.78, 2.79, 2.79]}, "by_charge": {"+1": {"no_atom_moved_in_this_functional": true, "nearest_atoms_Å": {"Te": [2.67, 2.67, 2.67, 2.67]}, "guest_off_its_site_Å": 0.01, "largest_move_of_a_host_atom_Å": 0.13, "the_cell's_moment_μB": 3, "moment_on_the_guest_μB": 1.0, "highest_filled_orbital": {"eV": -0.19, "percent_on_the_guest": 12}, "lowest_empty_orbital": {"eV": 0.83, "percent_on_the_guest": 34}}, "0": {"no_atom_moved_in_this_functional": true, "nearest_atoms_Å": {"Te": [2.68, 2.68, 2.7, 2.7]}, "guest_off_its_site_Å": 0.16, "largest_move_of_a_host_atom_Å": 0.2, "the_cell's_moment_μB": 2, "moment_on_the_guest_μB": 0.87, "highest_filled_orbital": {"eV": 0.21, "percent_on_the_guest": 24}, "lowest_empty_orbital": {"eV": 1.38, "percent_on_the_guest": 42}}, "-1": {"no_atom_moved_in_this_functional": true, "nearest_atoms_Å": {"Te": [2.69, 2.7, 2.7, 2.7]}, "guest_off_its_site_Å": 0.0, "largest_move_of_a_host_atom_Å": 0.17, "the_cell's_moment_μB": 1, "moment_on_the_guest_μB": 0.59, "highest_filled_orbital": {"eV": 0.79, "percent_on_the_guest": 37}, "lowest_empty_orbital": {"eV": 2.23, "percent_on_the_guest": 54}}, "-2": {"no_atom_moved_in_this_functional": true, "nearest_atoms_Å": {"Te": [2.67, 2.67, 2.68, 2.68]}, "guest_off_its_site_Å": 0.02, "largest_move_of_a_host_atom_Å": 0.14, "the_cell's_moment_μB": 0, "highest_filled_orbital": {"eV": 1.6, "percent_on_the_guest": 51}, "lowest_empty_orbital": {"eV": 3.74, "percent_on_the_guest": 1}}}}, "DD-RSH-CAM": {"moments_and_shares": "Hirshfeld's and Voronoi's, in our DFT code", "nearest_atoms_of_the_replaced_atom_Å": {"Te": [2.78, 2.78, 2.78, 2.78]}, "by_charge": {"+1": {"no_atom_moved_in_this_functional": true, "nearest_atoms_Å": {"Te": [2.67, 2.67, 2.67, 2.67]}, "guest_off_its_site_Å": 0.01, "largest_move_of_a_host_atom_Å": 0.13, "the_cell's_moment_μB": 3, "moment_on_the_guest_μB": 1.05, "highest_filled_orbital": {"eV": -0.28, "percent_on_the_guest": 5}, "lowest_empty_orbital": {"eV": 1.4, "percent_on_the_guest": 35}}, "0": {"nearest_atoms_Å": {"Te": [2.7, 2.7, 2.71, 2.71]}, "guest_off_its_site_Å": 0.18, "largest_move_of_a_host_atom_Å": 0.19, "the_cell's_moment_μB": 2, "moment_on_the_guest_μB": 1.03, "highest_filled_orbital": {"eV": 0.04, "percent_on_the_guest": 15}, "lowest_empty_orbital": {"eV": 2.13, "percent_on_the_guest": 48}}, "-1": {"nearest_atoms_Å": {"Te": [2.74, 2.75, 2.75, 2.75]}, "guest_off_its_site_Å": 0.0, "largest_move_of_a_host_atom_Å": 0.14, "the_cell's_moment_μB": 1, "moment_on_the_guest_μB": 0.76, "highest_filled_orbital": {"eV": 0.53, "percent_on_the_guest": 26}, "lowest_empty_orbital": {"eV": 3.51, "percent_on_the_guest": 63}}, "-2": {"nearest_atoms_Å": {"Te": [2.68, 2.68, 2.69, 2.69]}, "guest_off_its_site_Å": 0.02, "largest_move_of_a_host_atom_Å": 0.14, "the_cell's_moment_μB": 0, "highest_filled_orbital": {"eV": 1.5, "percent_on_the_guest": 45}, "lowest_empty_orbital": {"eV": 4.38, "percent_on_the_guest": 0}}}}}, "structure": {"host": {"relaxed_in": "r²SCAN+rVV10", "relaxed_by": "our DFT code", "cell": {"a": 6.458}, "sites": [["Mg", "3c", 0, 0.5, 0.5], ["Cd", "1a", 0, 0, 0], ["Te", "4e", 0.2529, 0.2529, 0.2529]], "starting_structure": "an ordered model of a disordered alloy, made by putting other elements into a structure from the Materials Project or the Crystallography Open Database and relaxing it with the learned potential PET-OMat"}, "defect_in_r²SCAN+rVV10": {"supercell_vectors_Å": [[6.458, -6.458, 6.458], [6.458, -6.458, -6.458], [6.458, 12.917, 0.0]], "the_16_nearest_atoms_from_the_guest_by_charge_Å": {"+1, not settled": [["Te", -1.55, -1.54, 1.53], ["Te", 1.56, 1.53, 1.53], ["Te", 1.56, -1.54, -1.53], ["Te", -1.55, 1.54, -1.54], ["Mg", -3.22, -0.05, -3.21], ["Mg", -3.22, 0.04, 3.21], ["Mg", 3.23, 0.04, -3.21], ["Mg", -3.21, 3.23, 0.03], ["Mg", -3.23, -3.22, -0.05], ["Mg", 3.23, -0.05, 3.21], ["Cd", -0.03, 3.23, 3.22], ["Mg", 3.24, 3.22, -0.05], ["Mg", 3.22, -3.23, 0.03], ["Cd", 0.06, 3.23, -3.24], ["Cd", -0.05, -3.23, -3.23], ["Cd", 0.04, -3.25, 3.22]], "0, not settled": [["Te", 1.72, -1.57, -1.33], ["Te", -1.71, 1.6, -1.31], ["Te", -1.59, -1.42, 1.65], ["Te", 1.58, 1.46, 1.63], ["Cd", 0.01, -3.13, -2.97], ["Cd", -0.01, 3.15, -2.96], ["Mg", -3.26, 0.03, -3.03], ["Mg", 3.27, 0.01, -3.03], ["Mg", -3.23, -3.15, 0.15], ["Mg", 3.22, 3.19, 0.14], ["Cd", -0.02, -3.13, 3.3], ["Cd", 0.03, 3.16, 3.3], ["Mg", 3.31, -3.25, 0.19], ["Mg", 3.23, -0.03, 3.35], ["Mg", -3.3, 3.29, 0.2], ["Mg", -3.24, 0.07, 3.36]], "-1": [["Te", -1.64, 1.6, -1.42], ["Te", -1.64, -1.59, 1.43], ["Te", 1.63, 1.61, 1.43], ["Te", 1.64, -1.6, -1.43], ["Cd", -0.04, -3.18, 3.1], ["Mg", 3.17, 0.03, 3.12], ["Mg", -3.17, 0.03, -3.12], ["Cd", -0.06, 3.17, -3.12], ["Mg", -3.17, -0.02, 3.13], ["Mg", 3.18, -0.02, -3.12], ["Cd", 0.05, 3.18, 3.11], ["Cd", 0.07, -3.17, -3.12], ["Mg", -3.25, -3.28, 0.0], ["Mg", 3.26, 3.28, 0.0], ["Mg", 3.29, -3.28, -0.02], ["Mg", -3.29, 3.29, -0.01]], "-2": [["Te", 1.58, -1.51, -1.54], ["Te", -1.57, -1.52, 1.54], ["Te", -1.57, 1.54, -1.53], ["Te", 1.58, 1.55, 1.52], ["Mg", -3.15, -3.17, 0.05], ["Cd", -0.05, -3.15, 3.18], ["Mg", 3.18, -3.16, -0.07], ["Mg", -3.15, -0.03, 3.2], ["Mg", 3.17, 0.07, 3.19], ["Cd", 0.08, 3.18, 3.17], ["Mg", -3.16, 3.21, -0.07], ["Mg", 3.16, 3.21, 0.05], ["Mg", -3.17, 0.09, -3.21], ["Mg", 3.19, -0.05, -3.21], ["Cd", 0.14, -3.17, -3.22], ["Cd", -0.12, 3.2, -3.21]]}}}, "notes": {"on all the methods": ["Charges from +4 to −2 were calculated, in a supercell of 48 atoms whose images lie 11.2 Å apart. There, at one mean-value k-point, away from Γ, VASP relaxed 66 defect structures with PBEsol, and then, with r²SCAN+rVV10, the best at each charge that the defect held. A relaxation stops, often at its first step in the second functional, once it is predicted to gain under 4 meV more in the first or 8 meV in the second (16 after its first step), and that gain is counted. One that runs out of steps may have up to 50 meV left. The size correction (after Kumagai and Oba) uses a static permittivity of 7.9. Of the structures in PBEsol, 36 began from random distortions, at charges of +2, +1, 0, −1 and −2. Where PBEsol left other forms near the best there, the lowest few were relaxed in r²SCAN+rVV10 too. Last, three in PBEsol began from the best structure of a nearby charge. That stage found no clearly lower state that is counted. Since the first supercell's size can decide between close structures, one more of them, at a charge of 0, was relaxed in r²SCAN+rVV10 in a larger one too. No clearly lower state came of that.", "An electron that might trap itself beside it wasn't sought.", "Only the nearest neighbours are listed, so longer bonds may be left out.", "Every value leaves out spin–orbit coupling, which in r²SCAN+rVV10 narrows the host's gap by 0.26 eV (11%).", "The host was relaxed with its symmetry kept. On a coarser k-mesh that both codes took, VASP's gap with the supercell's PAW files differs from our DFT code's in HSE06 by −0.081 eV (−3.0%), and in DD-RSH-CAM by −0.085 eV (−2.5%). The conduction-band bottom is set by our DFT code's gap, so depths below it from VASP's cells would change by as much against VASP's own.", "DD-RSH-CAM's share of exact exchange comes from the electronic permittivity in r²SCAN, and wasn't made self-consistent. Fitted to the screening in the random-phase approximation on r²SCAN's bands, its inverse range is 1.11 Å⁻¹.", "The search can still miss a lower structure. In 91 settled defects of a random sample, twelve further random starting structures at each charge that they held lowered the least energy at some Fermi level by over 0.1 eV in 11, in r²SCAN's first supercell. The median of those falls was 0.4 eV (17% of the gap), and the largest 1.9 eV. Counting unstable charges too, 27 of 424 states fell by over 0.1 eV. This record's values include no such further random structures.", "To scale any error here, 0.1 eV is 3.6% of this crystal's gap in HSE06. The tests and other runs of ours that the methods' notes cite mostly used earlier builds of the programs."], "on r²SCAN+rVV10": ["Aligned by the mean electrostatic potential, HSE06's valence-band top lies 0.29 eV below r²SCAN+rVV10's, and its conduction-band bottom 0.06 eV above r²SCAN+rVV10's, whose gap is 2.40 eV with the supercell's settings. Unless it is said below, a deep level stays put while those edges move, so its depth changes by that edge's shift.", "With r²SCAN+rVV10, VASP also relaxed the states that are stable or nearly so in a larger supercell, of 96 atoms whose images lie 15.8 Å apart, and corrected them likewise. That changed their energies by −0.08 eV at +2, −0.06 eV at +1, −0.01 eV at 0, 0.00 eV at −1 and −0.02 eV at −2. The results include those changes, while the structures and the relaxation that follows a capture are the first cell's. Any other charge takes the change of the nearest one that was repeated. Counting from the valence-band top, the first cell alone gave (+1/0) at 0.54 eV; (0/−1) at 1.43 eV; (−1/−2) at 2.40 eV.", "At a charge of 0, with two unpaired electrons and 56% of the atoms' spin on one Pd, it has 4 Te at 2.69 Å, where Mg had 4 Te at 2.79 Å. At a charge of −1, with one unpaired electron and 68% of the atoms' spin on one Pd, it has 4 Te at 2.70 Å, where Mg had 4 Te at 2.79 Å. At a charge of +1, with three unpaired electrons and 45% of the atoms' spin on one Pd, it has 4 Te at 2.67 Å, where Mg had 4 Te at 2.79 Å. At a charge of −2, it has 4 Te at 2.68 Å, where Mg had 4 Te at 2.79 Å.", "These energies put the crystal 1 meV per atom above its competing phases of other formulas, which is within the functional's error, so it is taken as level with them, which narrows the chemical potentials' range or fixes them.", "At a charge of −1 the defect can capture a hole from the valence-band top, which frees 1.44 eV. The atoms then move, by 4.9 amu^½ Å in mass-weighted distance, and give 0.24 eV to phonons, so the emission peaks at 1.19 eV. Of that relaxation, 0.08 eV is the correction for the cell's size, mostly for the ions' polarisation beyond it. The motion and its forces are only those within the cell. By the forces that set off that motion, the phonons' mean energy is 18 meV, and so the Huang–Rhys factor is 13. That makes the band 0.16 eV wide at half its height in the cold, and 0.27 eV at 300 K. The two states' parabolas cross 1.5 eV up, which is the classical barrier to capture without light. Any error in HSE06's gap passes into these energies. Stiff modes rule the phonons' mean energy, so the Huang–Rhys factor is a lower bound. This isn't the light of a transition within Pd's own d or f shells, which wasn't calculated. In our tests of an earlier version of this method in GaN, emission peaks were 0.15 to 0.9 eV too low, or 4 to 26% of its gap.", "Where Pd has a partly filled d or f shell, its levels are less sure, since r²SCAN misplaces such a shell. The spin isn't settled, since in the first supercell, with one unpaired electron the charge of +1 lies only about 0.02 eV higher than with three; and with no unpaired electrons the charge of 0 lies only about 0.11 eV higher than with two.", "These numbers aren't settled, and are only for information. With the Fermi level at the valence-band top, the formation energy came out at 2.70 eV at a charge of +4.", "The size correction reaches 1.5 eV in the first supercell, so the energy at a charge of +3 is less sure. HSE06 often makes so wide a gap too narrow, by a few tenths of an eV or, in the widest, by over 2 eV, so levels may lie further from one edge or both than is given, and one just inside the true gap may be missed. The edges' error also passes into the formation energies of charged states, and of those with a shallow or localised carrier.", "The chemical potentials rest on energies at 0 K in r²SCAN+rVV10, by our DFT code, of the elements, the host and any competing phases, each relaxed within its symmetry and searched for lower magnetic states in small cells. Those phases were picked from lists of known and predicted crystals by earlier calculations and learned potentials' estimates, so one may have been missed. Unmeasured cells that seem to be only the host with a little of the guest weren't counted."], "on HSE06": ["Our DFT code then relaxed the perfect cell and ten of the defect's structures in HSE06, on the same lattice but without dispersion forces. The perfect cell's atoms hardly moved. The valence-band top and the gap of 2.75 eV are HSE06's by our DFT code for the crystal's own cell, whose atoms were relaxed likewise, but on a k-mesh and with its symmetry kept. That hardly changed the gap.", "At each structure's end our DFT code searched for a lower electronic state, with the net spin free. The atoms were held in that search, so it can miss a state that is lower only once they have moved. For the states that count it found none more than 0.03 eV lower.", "With r²SCAN+rVV10, VASP also relaxed the states that are stable or nearly so in a larger supercell, of 96 atoms whose images lie 15.8 Å apart, and corrected them likewise. That changed their energies by −0.08 eV at +2, −0.06 eV at +1, −0.01 eV at 0, 0.00 eV at −1 and −0.02 eV at −2. HSE06 wasn't run in that cell, and its energies at those charges are given the same changes. Any other charge takes the change of the nearest one that was repeated.", "As the Fermi level rises through the gap, the defect's charge goes from +1 to 0, then −1, then −2. (+1/0) lies 0.40 eV above the valence-band top and 2.35 eV below the conduction-band bottom. (0/−1) lies 1.25 eV above the valence-band top and 1.50 eV below the conduction-band bottom. (−1/−2) lies 2.41 eV above the valence-band top and 0.35 eV below the conduction-band bottom.", "Counting from the valence-band top, the study from r²SCAN+rVV10's energies, in the same gap, has (+1/0) at 0.59 eV; (0/−1) at 1.44 eV; (−1/−2) at 2.38 eV.", "At a charge of 0, with two unpaired electrons and 44% of the atoms' spin on one Pd, it has 4 Te at 2.69 Å, where Mg had 4 Te at 2.79 Å. At a charge of +1, with three unpaired electrons and 33% of the atoms' spin on one Pd, it has 4 Te at 2.67 Å, where Mg had 4 Te at 2.79 Å. At a charge of −1, with one unpaired electron and 59% of the atoms' spin on one Pd, it has 4 Te at 2.70 Å, where Mg had 4 Te at 2.79 Å. At a charge of −2, it has 4 Te at 2.68 Å, where Mg had 4 Te at 2.79 Å.", "The defect's own relaxation in HSE06 gained 0.04 eV at +4, 0.03 eV at +3, 0.02 eV at +2, 0.00 eV at +1, 0.00 eV at 0, 0.00 eV at −1 and 0.00 eV at −2.", "At a charge of 0 the defect can capture an electron from the conduction-band bottom, which frees 1.50 eV. The atoms then move, by 4.9 amu^½ Å in mass-weighted distance, and give 0.23 eV to phonons, so the emission peaks at 1.27 eV. Of that relaxation, 0.08 eV is the correction for the cell's size, mostly for the ions' polarisation beyond it. The motion and its forces are only those within the cell. By the forces that set off that motion, the phonons' mean energy is 22 meV, and so the Huang–Rhys factor is 11. That makes the band 0.17 eV wide at half its height in the cold, and 0.26 eV at 300 K. The two states' parabolas cross 1.8 eV up, which is the classical barrier to capture without light. Any error in HSE06's gap passes into these energies. Stiff modes rule the phonons' mean energy, so the Huang–Rhys factor is a lower bound. This isn't the light of a transition within Pd's own d or f shells, which wasn't calculated. This hybrid's light, as it's calculated here, wasn't checked against measurement.", "Where Pd has a partly filled d or f shell, its levels are less sure, since its starting structures and spins come from semilocal functionals, and a hybrid too can misplace such a shell.", "HSE06 often makes so wide a gap too narrow, by a few tenths of an eV or, in the widest, by over 2 eV, so levels may lie further from one edge or both than is given, and one just inside the true gap may be missed.", "The search can miss holes that are trapped on separate anions, and the hybrid was given a further start for them only where its notes say so, on one choice of atoms. So a state with several holes may lie lower than any here, by some tenths of an eV or more, which would move or add levels on the valence band's side."], "on DD-RSH-CAM": ["Our DFT code then relaxed the perfect cell and ten of the defect's structures in DD-RSH-CAM, on the same lattice but without dispersion forces. The perfect cell's atoms moved by up to 0.01 Å, which gained 0.00 eV, and the defect's structures were given the same moves beforehand. The valence-band top and the gap of 3.36 eV are DD-RSH-CAM's by our DFT code for the crystal's own cell, whose atoms were relaxed likewise, but on a k-mesh and with its symmetry kept. That narrowed the gap by 0.01 eV. DD-RSH-CAM's share of exact exchange falls from 100% at short range to 18% at long range, which is the inverse of the crystal's electronic permittivity, and is half way between at 0.4 Å.", "At each structure's end our DFT code searched for a lower electronic state, with the net spin free. The atoms were held in that search, so it can miss a state that is lower only once they have moved. For the states that count it found none more than 0.03 eV lower.", "With r²SCAN+rVV10, VASP also relaxed the states that are stable or nearly so in a larger supercell, of 96 atoms whose images lie 15.8 Å apart, and corrected them likewise. That changed their energies by −0.08 eV at +2, −0.06 eV at +1, −0.01 eV at 0, 0.00 eV at −1 and −0.02 eV at −2. DD-RSH-CAM wasn't run in that cell, and its energies at those charges are given the same changes. Any other charge takes the change of the nearest one that was repeated.", "As the Fermi level rises through the gap, the defect's charge goes from +1 to 0, then −1, then −2. (+1/0) lies 0.50 eV above the valence-band top and 2.85 eV below the conduction-band bottom. (0/−1) lies 1.40 eV above the valence-band top and 1.96 eV below the conduction-band bottom. (−1/−2) lies 2.98 eV above the valence-band top and 0.37 eV below the conduction-band bottom.", "Counting from the valence-band top, the study from r²SCAN+rVV10's energies, in HSE06's gap of 2.8 eV, has (+1/0) at 0.59 eV; (0/−1) at 1.44 eV; (−1/−2) at 2.38 eV. That puts (+1/0) 2.16 eV, (0/−1) 1.32 eV and (−1/−2) 0.37 eV below HSE06's conduction-band bottom.", "At a charge of 0, with two unpaired electrons and 52% of the atoms' spin on one Pd, it has 4 Te at 2.71 Å, where Mg had 4 Te at 2.78 Å. At a charge of +1, with three unpaired electrons and 35% of the atoms' spin on one Pd, it has 4 Te at 2.67 Å, where Mg had 4 Te at 2.78 Å. At a charge of −1, with one unpaired electron and 76% of the atoms' spin on one Pd, it has 4 Te at 2.75 Å, where Mg had 4 Te at 2.78 Å. At a charge of −2, it has 4 Te at 2.69 Å, where Mg had 4 Te at 2.78 Å.", "The defect's own relaxation in DD-RSH-CAM gained 0.08 eV at +4, 0.06 eV at +3, 0.04 eV at +2, 0.00 eV at +1, 0.01 eV at 0, 0.04 eV at −1 and 0.01 eV at −2.", "At a charge of 0 the defect can capture an electron from the conduction-band bottom, which frees 1.96 eV. The atoms then move, by 5.1 amu^½ Å in mass-weighted distance, and give 0.26 eV to phonons, so the emission peaks at 1.69 eV. Of that relaxation, 0.09 eV is the correction for the cell's size, mostly for the ions' polarisation beyond it. The motion and its forces are only those within the cell. By the forces that set off that motion, the phonons' mean energy is 22 meV, and so the Huang–Rhys factor is 12. That makes the band 0.18 eV wide at half its height in the cold, and 0.28 eV at 300 K. The two states' parabolas cross 2.7 eV up, which is the classical barrier to capture without light. Any error in DD-RSH-CAM's gap passes into these energies. Stiff modes rule the phonons' mean energy, so the Huang–Rhys factor is a lower bound. This isn't the light of a transition within Pd's own d or f shells, which wasn't calculated. This hybrid's light, as it's calculated here, wasn't checked against measurement.", "Where Pd has a partly filled d or f shell, its levels are less sure, since its starting structures and spins come from semilocal functionals, and a hybrid too can misplace such a shell.", "The search can miss holes that are trapped on separate anions, and the hybrid was given a further start for them only where its notes say so, on one choice of atoms. So a state with several holes may lie lower than any here, by some tenths of an eV or more, which would move or add levels on the valence band's side."]}, "run_times": ["HSE06 single point, with a search for lower states, in our DFT code (48 atoms): 19 s on one H200.", "HSE06 relaxation, with a search for lower states, in our DFT code (48 atoms): 11 s on one H200.", "HSE06 band edges of the host in our DFT code, 2 runs (8 atoms): 7 to 15 s each on 16 vCPUs (AMD EPYC).", "HSE06 relaxation of the host's own cell in our DFT code (8 atoms): 12 s on 8 vCPUs (Intel Xeon).", "HSE06 relaxation, with a search for lower states, in our DFT code, 10 runs (48 atoms): 409 to 1,539 s each on 8 vCPUs (AMD EPYC, Intel Xeon).", "DD-RSH-CAM single point, with a search for lower states, in our DFT code (48 atoms): 22 s on one H200.", "DD-RSH-CAM relaxation, with a search for lower states, in our DFT code (48 atoms): 21 s on one H200.", "DD-RSH-CAM band edges of the host in our DFT code, 2 runs (8 atoms): 10 to 39 s each on 16 vCPUs (AMD EPYC, Intel Xeon).", "DD-RSH-CAM relaxation of the host's own cell in our DFT code (8 atoms): 51 s on 8 vCPUs (Intel Xeon).", "DD-RSH-CAM relaxation, with a search for lower states, in our DFT code, 10 runs (48 atoms): 1,243 to 11,343 s each on 8 vCPUs (AMD EPYC, Intel Xeon).", "HSE06 single point, with a search for lower states, in our DFT code (48 atoms): 547 s on 8 vCPUs (AMD EPYC).", "DD-RSH-CAM single point, with a search for lower states, in our DFT code (48 atoms): 1,518 s on 8 vCPUs (Intel Xeon).", "HSE06 single point of a reference in our DFT code, 2 runs (1 to 2 atoms): 12 to 19 s each on 8 vCPUs (AMD EPYC).", "r²SCAN+rVV10 single point, with a search for lower states, in our DFT code, 5 runs (48 atoms): 112 to 353 s each on 8 vCPUs (Intel Xeon).", "r²SCAN+rVV10 single point of a reference in our DFT code, 2 runs (1 to 2 atoms): 4 s each on 8 vCPUs (AMD EPYC, Intel Xeon).", "G₀W₀ of the host in our DFT code (8 atoms): 9 s on 16 vCPUs (AMD EPYC).", "G₀W₀ of a doped supercell in our DFT code (48 atoms): 180 s on 16 vCPUs (AMD EPYC)."]}